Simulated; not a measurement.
{"formula": "La2Mg4RuPd", "space_group": "Amm2", "property": "plasma frequency and Fermi velocity", "method": {"name": "r²SCAN", "program": "The DFT code and BoltzTraP2 26.3.1", "known_error": "In our tests on 28 metals, its plasma frequencies missed the measured ones by 13% in the median and were mostly too high, most of all in the magnets Fe and FeSn, at 1.7 and 2.6 times the measured."}, "notes": ["BoltzTraP2 interpolated the bands from 490 irreducible k-points. The sums over the Fermi surface are at 300 K, without spin–orbit coupling. The plasma frequency is Drude's, unscreened. All electrons are taken to have one mean free path λ, which isn't calculated. Correlations that make electrons heavier are left out."], "caution": "The crystal's structure or ground state is in some doubt; see the notes after the results.", "values": {"plasma_frequency_eV": 2.81, "rms_fermi_velocity_1e5_m_per_s": 3.39, "resistivity_times_mean_free_path_1e-16_ohm_m2": 23.7, "lowest_plasma_frequency_eV": 1.8, "highest_plasma_frequency_eV": 3.64, "resistivity_times_mean_free_path_along_best_axis_1e-16_ohm_m2": 13.9, "resistivity_times_mean_free_path_along_worst_axis_1e-16_ohm_m2": 47.7}, "structure": {"cell": {"a": 8.098, "b": 4.491, "c": 10.362}, "sites": [["La", "2a", 0, 0, 0], ["La", "2b", 0.5, 0, 0.1026], ["Mg", "4c", 0.1948, 0, 0.7012], ["Mg", "4c", 0.2992, 0, 0.3841], ["Ru", "2a", 0, 0, 0.2302], ["Pd", "2b", 0.5, 0, 0.8255]], "relaxed_in": "r²SCAN", "starting_structure": "a calculated one from the Open Quantum Materials Database"}, "ground_state": {"method": "r²SCAN", "program": "dft", "energy_above_hull_meV_per_atom": 15, "magnetic_order": "none"}, "notes_on_the_results": {"notes": ["The plasma frequency is 3.64 eV along b, 2.69 along a and 1.80 along c, with a root mean square of 2.81. On their own k-mesh, these sums have 0.62 states per eV and atom at the Fermi level.", "The resistivity times λ is 13.9 × 10⁻¹⁶ Ω m² along b, 29.9 along a and 47.7 along c, with a harmonic mean of 23.7.", "The remaining notes are on the crystal's structure and ground state.", "The crystal's relaxation moved far from the starting structure."]}, "run_times": {"this_property": ["r²SCAN single point with band energies (8 atoms, 240 k-points, bands at 90 k-points): 34 s on 4 vCPUs (AMD EPYC).", "r²SCAN single point with band energies, 4 runs (8 atoms, 240 k-points): from 18 s (bands at 200 k-points) to 23 s (bands at 320 k-points) on 16 vCPUs (AMD EPYC), summing to 85 s.", "BoltzTraP2, band interpolation and Boltzmann transport, 3 runs (8 atoms): from 2 s (4 bands, 90 irreducible k-points) to 5 s (5 bands, 490 irreducible k-points) on 4 vCPUs (AMD EPYC), summing to 10 s.", "Together these used 26 vCPU-minutes."]}}